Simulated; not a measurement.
{"formula": "MgS", "space_group": "Fm-3m", "property": "shifts of the vibrations at Γ with pressure", "method": {"name": "harmonic modes at Γ, from force constants by perturbation theory in r²SCAN, in cells with 2% less and more volume, with the shape and atoms relaxed", "program": "The DFT code, with our own scripts for the modes and their slopes", "known_error": "In our tests on 14 insulators without moments, half of 62 measured slopes, all under 10 cm⁻¹ per GPa, were met within 0.4, and nine in ten within 1.1."}, "notes": ["A Grüneisen parameter is −d ln ν/d ln V, and a slope is that times the frequency over the bulk modulus, both at zero pressure and 0 K.", "Polar modes are taken at their transverse frequencies.", "In our tests, two codes' Grüneisen parameters differed by up to 0.15 for lines above 170 cm⁻¹, and mostly by up to 0.4 for those from 90 to 150, and none under 90 was compared.", "The remaining notes are on the crystal's structure and ground state.", "The gap in r²SCAN is typically 20 to 30% too narrow, by our tests."], "caution": "The crystal's structure or ground state is in some doubt; see the notes after the results.", "values": {"highest_mode_slope_cm-1_per_GPa": 8.8, "highest_mode_gruneisen_parameter": 2.96, "least_gruneisen_parameter_of_modes_from_50_cm-1": 2.96, "modes": [{"frequency_cm-1": 236, "symmetry": "T1u", "allowed_in": "infrared", "gruneisen_parameter": 2.96, "slope_cm-1_per_GPa": 8.8, "kinetic_energy_and_motion": "Mg 57%, S 43%"}], "bulk_modulus_GPa": 80}, "measured": ["The measured highest infrared-active phonon that isn't an LO mode is 240 cm⁻¹, by infrared spectroscopy (quoted by Chmeruk and Núñez-Valdez, arXiv:2212.11645, 2022).", "A measured frequency includes anharmonicity, which a harmonic one leaves out, and a mode that the measurement doesn't see can lie higher.", "Measured: bulk modulus 78.9 GPa (powder, high-pressure equation of state).", "Measured: bulk modulus 78.9 GPa."], "structure": {"cell": {"a": 5.204}, "sites": [["Mg", "4a", 0, 0, 0], ["S", "4b", 0.5, 0.5, 0.5]], "relaxed_in": "r²SCAN", "starting_structure": "a measured one from the Crystallography Open Database"}, "ground_state": {"method": "r²SCAN", "program": "dft", "energy_above_hull_meV_per_atom": 0, "magnetic_order": "none"}, "notes_on_the_results": {"notes": ["A separate calculation of its harmonic spectrum, by frozen waves, found no imaginary mode at its own wavevectors.", "The remaining notes are on the crystal's structure and ground state.", "Learned potentials relaxed some other structures of this formula and put them higher, and DFT didn't calculate them, so one may still be lower."]}, "run_times": {"this_property": ["r²SCAN relaxation in a fixed cell, 3 runs (2 atoms, 1,024 k-points, 1 step): 1 to 5 s each on 4 vCPUs, summing to 10 s.", "r²SCAN DFPT Γ-point phonons with their ground state, 3 runs (2 atoms, 6×6×6 k-mesh): 3 to 7 s each on 4 vCPUs (AMD EPYC), summing to 14 s.", "Together these used 96 vCPU-seconds."]}}